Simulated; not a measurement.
{"formula": "Cs6US6", "space_group": "R-3", "property": "refractive index and optical absorption", "method": {"name": "r²SCAN+rVV10 by independent particles, moved to HSE06's gap, without excitons, local fields, phonons or spin–orbit coupling", "program": "dft", "known_error": "In our tests on 54 crystals with direct gaps over 1.2 eV, it missed the refractive index measured below the gap by 3% on average, while Abbe numbers were about a quarter too high, and absorption near the edge was often only half the measured."}, "notes": ["The onsets share the error of HSE06's gap. In our three tests on gaps that end in an empty f level, HSE06 without spin–orbit coupling lay 0 to 1.1 eV above the measured optical gap.", "Coordinates of k are in the reciprocal axes of the conventional cell.", "The remaining notes are on the crystal's structure and ground state.", "The gap in r²SCAN+rVV10 is typically 20 to 30% too narrow, by our tests.", "With spin–orbit coupling a gap in r²SCAN+rVV10 is usually too narrow, so it needn't be nearer the real one than the gap without."], "caution": "Some of these results are doubtful; see the notes after them.", "values": {"refractive_index_at_long_wavelengths": 2.1, "electronic_permittivity": 4.43, "refractive_index_at_589_nm": 2.27, "refractive_index_at_589_nm_by_polarisation": {"across c": 2.29, "along c": 2.24}, "birefringence_at_long_wavelengths": 0.033, "birefringence_at_589_nm": 0.054, "abbe_number": null, "onset_of_direct_absorption_at_1_per_μm_eV": 2.75, "onset_above_band_gap_eV": 0.35, "onset_of_direct_absorption_at_10_per_μm_eV": 2.81, "direct_absorption_at_589_nm_per_μm": 0, "efficiency_of_an_ideal_solar_cell_0.5_μm_thick_by_direct_absorption_percent": 7.5}, "structure": {"cell": {"a": 13.526, "c": 8.401}, "sites": [["Cs", "18f", 0.0562, 0.2684, 0.6203], ["U", "3a", 0, 0, 0], ["S", "18f", 0.0296, 0.1709, 0.1749]], "relaxed_in": "r²SCAN+rVV10", "starting_structure": "a guess, made by putting other elements into another crystal's structure, and relaxing or resizing it with learned potentials"}, "ground_state": {"method": "r²SCAN+rVV10", "program": "dft", "energy_above_hull_meV_per_atom": 0, "magnetic_order": "none"}, "notes_on_the_results": {"notes": ["Every transition is moved up by 1.16 eV, which makes the least direct gap 2.40 eV, as in HSE06. That is also its band gap, to within 0.02 eV.", "The transition across r²SCAN+rVV10's least direct gap, at the zone-boundary point k = (0.5, 0, 0.5), is forbidden or nearly so: its Kane energy 2|p|²/m is under 0.01 eV. The first transition at that point whose mean Kane energy is 1 eV or more lies 2.92 eV higher.", "Direct absorption that is under 1 per μm, but can still matter in a thick piece, begins at the least direct gap of 2.40 eV.", "The polarisations' onsets lie close together: their spread, from where one reaches 1 per μm to where all do, is 0.04 eV.", "Up to 9 eV, the mean ε₂, smoothed by 0.1 eV, has 6 peaks, of which the lowest in energy and the most prominent are 4.3 at 3.0 eV, 2.6 at 3.5 eV, 6.4 at 5.4 eV and 4.4 at 7.5 eV.", "The mean index rises by 0.2449 from 656 to 486 nm, for an Abbe number of 5.2, which doesn't count, since the crystal absorbs at or near those wavelengths.", "Sunlight (AM1.5G) offers 7.6 mA/cm² above the band gap of 2.39 eV, of which a film 500 nm thick on a mirror, with no reflection at its front, absorbs 3.9. With only the radiative loss of a perfect absorber with that gap, a film's efficiency would be 7.5%.", "With an empty 5f shell, the real absorption can begin far under HSE06's gap. UO₃'s begins about 1 eV under it (Wei et al., Chem. Sci. 16, 6744, 2025), and uranyl salts absorb from 2.5 eV (Skrodzki et al., Sci. Rep. 8, 11629, 2018), though our HSE06 gives UO₂F₂ a gap of 5.0 eV. If p, d or f levels of uranium form a band edge, spin–orbit coupling mixes them, which can brighten a weak or forbidden transition, though not one that parity forbids. r²SCAN+rVV10 misplaces the f levels of uranium, so the transitions from or to them are unreliable.", "Spin–orbit coupling, which is left out, narrows the least direct gap by 0.28 eV, and may move the onsets by as much.", "The remaining notes are on the crystal's structure and ground state.", "The crystal's relaxation moved far from the starting structure."]}, "run_times": {"this_property": ["HSE06 single point with band energies (13 atoms, 32 k-points, bands at 1 k-point): 2.3 min on 16 vCPUs (Intel Xeon).", "r²SCAN+rVV10 single point with independent-particle optics (13 atoms, 32 k-points, 140 bands, k·p interpolation between the k-points): 73 s on 4 vCPUs (Intel Xeon).", "r²SCAN+rVV10 single point with independent-particle optics (13 atoms, 32 k-points, 1 k-point for the optics, 34 empty bands): 49 s on 4 vCPUs (Intel Xeon).", "Together these used 45 vCPU-minutes."]}}